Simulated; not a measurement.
{"formula": "Bi2MnSe4", "space_group": "C2/m", "property": "band gap and magnetic moments under pressure", "method": {"name": "r²SCAN+rVV10, from cells of slightly less and more volume with the shape and atoms relaxed, at 0 K", "program": "dft", "known_error": "In our tests of r²SCAN on nine mostly stiff crystals without moments, the gap's dE/d ln V was on average 1.0 eV from the measured one and its dE/dP 7 meV per GPa, though a soft crystal's error per GPa can be many times that, and those tests say nothing of a magnet's slopes."}, "notes": ["The remaining notes are on the crystal's structure and ground state.", "A crystal with this formula and space group has been made, but this one began from another, predicted structure, and needn't have the same arrangement of atoms.", "Without spin–orbit coupling, the gap in r²SCAN+rVV10 of a compound of Pb, Bi or Po can be far wider than the real one, as it is in PbTe and Bi₂Te₃.", "With spin–orbit coupling a gap in r²SCAN+rVV10 is usually too narrow, so it needn't be nearer the real one than the gap without.", "r²SCAN+rVV10 can choose the wrong magnetic order, or give one to a crystal that really has none."], "caution": "Some of these results are doubtful; see the notes after them.", "structure": {"cell": {"a": 14.559, "b": 4.043, "c": 7.15, "beta": 117.18}, "sites": [["Bi", "4i", 0.2725, 0, 0.283], ["Mn", "2a", 0, 0, 0], ["Se", "4i", 0.1102, 0, 0.4292], ["Se", "4i", 0.3823, 0, 0.0256]], "relaxed_in": "r²SCAN+rVV10", "starting_structure": "a calculated one from the Alexandria database"}, "values": {"gap_slope_with_pressure_meV_per_GPa": -5.1, "gap_slope_with_log_volume_eV": 0.25, "least_direct_gap_slope_with_log_volume_eV": -0.36, "log_moment_slope_with_log_volume": 0.13, "hydrostatic_bulk_modulus_GPa": 48.2}, "ground_state": {"method": "r²SCAN+rVV10", "program": "dft", "energy_above_hull_meV_per_atom": 48, "band_gap_eV": 1.0, "band_gap_with_spin_orbit_eV": 0.47, "magnetic_order": "antiferromagnetic"}, "notes_on_the_results": {"notes": ["With 2% less and more volume (steps of 0.02 in ln V), and the shape and atoms relaxed, in the same magnetic order, the pressure changes by +1.02 and −0.91 GPa, which is a bulk modulus of 48.2 GPa. Each 1% of volume changes a by 0.41%, b by 0.23% and c by 0.36%, and the angles too.", "The r²SCAN+rVV10 gap changes by −5 meV when squeezed and by +5 meV when stretched, so dE/d ln V is 0.25 eV and dE/dP is −5.1 meV per GPa.", "The least direct gap changes by +9 meV when squeezed and by −6 meV when stretched, so its dE/d ln V is −0.36 eV and its dE/dP is 7.6 meV per GPa.", "The integral of the spin density's size, which is 0.70 μB per atom, changes by −0.26% when squeezed and by +0.25% when stretched, so d ln m/d ln V is 0.13.", "A slope of under 1 eV in the volume is within the method's error, so even its sign is unsure.", "Spin–orbit coupling more than halves the gap in r²SCAN+rVV10, so these values, which leave it out, may be far off.", "The remaining notes are on the crystal's structure and ground state.", "Another structure of this formula, one from the Materials Project in space group C2/m too but with its atoms arranged differently, lies 47 meV per atom below the crystal."]}, "run_times": {"this_property": ["r²SCAN+rVV10 relaxation in a fixed cell, 9 runs (14 atoms, 135 k-points, spin-polarised): from 31 s (4 steps) to 74 s (7 steps) on 16 vCPUs, summing to 8.4 min.", "r²SCAN+rVV10 single point with band energies, 3 runs (14 atoms, 135 k-points, bands at 47 k-points, spin-polarised): 23 to 26 s each on 16 vCPUs (AMD EPYC), summing to 72 s.", "Together these used 2.6 vCPU-hours."]}}